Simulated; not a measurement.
{"material": "amorphous SiO₂/largely crystalline HfO₂ with an oxide layer of 75% Ge and 25% In", "family": "dipole layers between amorphous silica and largely crystalline hafnia", "design": {"dopant": "In", "codopant": "Ge", "share": 75}, "added_cations_1e14_per_cm2": {"Ge": 5.44, "In": 1.81}, "method": "Learned potentials made this structure. NEP89 quenched the two films, and PET-MAD relaxed them, and then, with every mass set to 25 u, melted the middle of the stack at 5000 K, held it at 3200 K for 4.5 ps, cooled it to 1400 K in 9 ps and then to 100 K, and relaxed it. r²SCAN at 500 eV (PAW, Γ point, dipole correction) then relaxed it for up to 12 steps, towards 0.12 eV/Å. Atoms tagged 0 stayed where the potentials put them, and those tagged 2 moved as one body. The undoped stacks' and crystalline oxides' values were calculated beforehand in the DFT code, with the same PAW files. A threshold shift is the vacuum step of a blank, which is the same stack with a layer of HfO₂, less this stack's.", "check_against_measurements": "This method missed its check: for six elements, differences between mean shifts were 0.32 V off, where 0.25 was allowed and predicting no change gives 0.44. That supports a large change's direction, and not its size. The other quantities are unchecked. No measured shift was compared for Ge. No measured shift was compared for In.", "limits": "There is no silicon channel, gate metal or fixed charge, and the layer was put at the interface by hand. The potentials have no explicit long-range electrostatics. PET-MAD's energies favour large dipoles more than r²SCAN's do, so it probably exaggerates differences between layers. The slab's free faces can set its gap. The melt's height is fixed by an assumed volume for each oxide, which the added thickness mostly repeats.", "note": "This is one small glass. Its step scatters from glass to glass by 0.6 to 1.2 V, depending on the layer, so only the mean of many is a prediction. A state's shares are as the DFT code divides it among the atoms, and another division would give other shares.", "zero_of_the_shifts": "The blank only adds HfO₂ to HfO₂, which should shift nothing, yet its vacuum step lies 0.26 ± 0.05 V from that of the stack with no layer, for an unknown cause. So the zero of these shifts is unsure by about that much, and those from the blank were mostly more negative than the measured ones. This layer's mean shift is negative from the blank and positive from the stack with no layer, so the calculation doesn't show which way it moves a threshold.", "threshold_shift_of_all_cells_V": {"mean": -0.107, "standard_error": 0.071, "cells": 124, "mean_from_the_stack_with_no_layer": 0.168}, "r2SCAN": {"vacuum_step_hafnia_less_silica_eV": -1.224, "slab_gap_eV": 3.647, "highest_filled_state_shares": {"Si": 0.0, "O": 0.95, "Hf": 0.05, "Ge": 0.0, "In": 0.0}, "lowest_empty_state_shares": {"Si": 0.03, "O": 0.58, "Hf": 0.06, "Ge": 0.11, "In": 0.22}, "threshold_shift_V": -0.559, "largest_force_left_eV_per_angstrom": 0.074, "dopants": {"Ge": {"effective_coordination_number": 4.08, "oxygen_bond_angstrom": 1.763, "share_of_its_oxygens_on_Si": 0.3, "share_of_its_oxygens_on_Hf": 0.57}, "In": {"effective_coordination_number": 4.77, "oxygen_bond_angstrom": 2.146, "share_of_its_oxygens_on_Si": 0.45, "share_of_its_oxygens_on_Hf": 0.55}}, "Si_O_Si_bridges": 42, "oxygens_on_one_Si": 12, "O_O_bonds": 0}, "structure_from_the_learned_potentials": {"cell_angstrom": [10.5, 10.5, 29.0], "elements": "Si Si Si O O Si O Si O O O O O Si O Si O Si O O O Si O O Si O O O O O Si Si Si O Si Si O Si O O O O Si O Si O O O O O Si Si O O O Si Si O O O Si O O Si O O O O O O O O O O Hf O Hf Hf Hf O O Hf O O O O O O Hf Hf O Hf Hf O O Hf Hf O O Hf Hf Hf O O O Hf O Hf O Hf Hf O O O O O Hf O O Hf O O O O O O O O O O Hf O O O O O Hf O O Hf O O O Hf Ge O O O Ge O O O O O Ge Ge O In Ge O Ge O In O O O O", "tags": "01111111100001010101110111110010001100111110011111000000000100001001011121112222112112211221212212122121211122121112112211112121121122212122222111111111111111111111111", "positions_angstrom": [[6.223, 4.49, 6.406], [6.117, 4.356, 9.497], [8.438, 2.78, 10.456], [7.485, 1.716, 15.726], [9.966, 9.136, 10.835], [0.85, 5.541, 10.851], [0.823, 5.044, 9.307], [8.38, 8.883, 11.248], [10.091, 5.082, 11.836], [4.187, 0.811, 5.755], [7.568, 8.087, 5.857], [6.368, 3.982, 7.934], [7.666, 4.291, 5.658], [3.46, 1.499, 16.159], [9.73, 7.758, 7.338], [4.62, 2.254, 11.19], [4.166, 2.169, 7.95], [4.707, 9.953, 14.047], [9.373, 4.705, 7.592], [8.762, 2.507, 12.033], [4.158, 10.0, 12.529], [2.646, 7.985, 14.119], [4.89, 8.663, 6.21], [3.998, 8.684, 14.793], [3.679, 8.777, 11.557], [7.55, 7.575, 10.679], [4.879, 8.235, 10.575], [7.327, 10.064, 10.778], [3.679, 10.112, 8.049], [10.27, 10.38, 7.066], [7.438, 0.112, 9.232], [9.988, 9.17, 8.08], [6.169, 7.696, 6.666], [6.127, 0.39, 8.231], [6.133, 7.435, 9.845], [2.427, 3.731, 12.548], [9.416, 6.224, 5.309], [9.2, 7.764, 5.804], [9.887, 3.121, 9.878], [2.178, 4.95, 11.543], [6.912, 6.412, 17.958], [2.344, 9.317, 10.806], [0.953, 8.671, 10.304], [8.571, 9.499, 8.757], [10.389, 3.931, 8.605], [5.704, 5.887, 9.756], [7.942, 1.616, 9.484], [7.482, 4.06, 10.312], [0.959, 7.122, 10.728], [5.664, 2.142, 12.392], [9.216, 4.729, 5.962], [3.746, 9.859, 6.429], [6.428, 7.874, 8.29], [5.076, 3.48, 5.8], [2.205, 9.547, 5.888], [0.645, 10.102, 5.733], [0.906, 2.618, 6.063], [0.977, 9.071, 8.7], [0.717, 1.18, 5.261], [3.362, 4.231, 13.779], [3.995, 2.358, 6.329], [5.842, 6.102, 6.368], [2.51, 2.918, 5.937], [4.596, 0.791, 8.712], [4.519, 0.903, 10.294], [0.59, 2.769, 7.683], [10.373, 3.712, 5.386], [8.152, 9.158, 15.806], [10.183, 8.895, 5.038], [1.044, 3.086, 13.121], [4.318, 0.812, 14.91], [3.146, 2.504, 11.806], [9.84, 4.653, 22.14], [3.215, 4.734, 17.953], [8.137, 4.763, 18.631], [4.631, 5.931, 16.078], [1.092, 0.518, 22.433], [6.34, 8.426, 23.53], [2.836, 3.18, 23.533], [6.34, 9.9, 22.141], [4.787, 0.588, 20.294], [9.986, 2.241, 19.765], [6.34, 1.928, 21.948], [0.868, 0.679, 20.353], [4.669, 8.208, 19.644], [4.588, 1.883, 23.906], [1.09, 1.888, 23.906], [2.064, 7.061, 18.052], [6.294, 2.066, 19.739], [9.84, 3.182, 23.533], [2.842, 9.903, 22.147], [8.27, 0.294, 16.953], [6.337, 3.179, 23.532], [6.598, 0.667, 18.27], [1.09, 7.136, 23.906], [9.843, 8.431, 23.534], [2.962, 5.016, 15.746], [2.84, 1.93, 21.947], [2.838, 9.809, 19.16], [4.59, 0.516, 22.432], [4.588, 5.765, 22.426], [4.809, 9.908, 18.542], [6.343, 7.177, 21.944], [4.699, 5.744, 20.189], [8.086, 1.884, 23.904], [6.061, 7.154, 16.292], [1.508, 5.92, 20.305], [2.729, 1.377, 19.724], [8.091, 7.134, 23.899], [1.089, 5.77, 22.43], [6.411, 7.141, 19.839], [1.086, 4.33, 23.959], [8.027, 3.046, 19.827], [6.291, 9.963, 13.973], [9.633, 1.616, 17.848], [4.589, 4.325, 23.954], [1.172, 5.107, 18.525], [1.508, 2.819, 19.097], [9.846, 1.933, 21.949], [2.841, 8.429, 23.532], [0.667, 8.435, 19.674], [7.877, 5.819, 20.331], [3.137, 7.636, 12.597], [8.478, 0.626, 20.304], [8.088, 4.326, 23.955], [8.583, 8.835, 12.853], [9.842, 9.903, 22.146], [7.622, 8.617, 19.945], [8.593, 4.054, 16.781], [6.339, 4.65, 22.14], [9.385, 9.347, 20.057], [10.0, 4.211, 19.168], [4.592, 7.132, 23.899], [2.839, 7.18, 21.946], [9.851, 7.182, 21.947], [6.871, 7.211, 14.493], [8.089, 5.765, 22.428], [10.088, 6.454, 17.88], [2.837, 4.653, 22.144], [8.09, 0.515, 22.433], [4.592, 9.573, 23.957], [8.089, 9.575, 23.958], [1.092, 9.579, 23.963], [2.608, 7.769, 19.856], [0.379, 8.026, 17.876], [1.194, 4.266, 16.477], [3.882, 3.029, 15.911], [1.204, 8.988, 16.647], [7.833, 3.386, 15.382], [4.961, 3.466, 10.176], [3.773, 1.074, 17.673], [6.126, 3.867, 18.507], [1.539, 9.247, 14.047], [9.961, 0.624, 15.418], [9.909, 3.595, 12.783], [7.548, 8.78, 14.226], [5.491, 8.854, 17.039], [5.086, 2.946, 14.135], [0.907, 10.153, 15.418], [1.888, 1.182, 15.799], [4.513, 4.424, 19.038], [4.298, 2.899, 19.866], [0.071, 2.602, 16.211], [6.565, 4.225, 14.626], [9.4, 3.506, 14.466], [2.183, 6.655, 14.865], [9.485, 9.366, 18.046]]}, "structure_after_r2SCAN": {"cell_angstrom": [10.5, 10.5, 29.0], "elements": "Si Si Si O O Si O Si O O O O O Si O Si O Si O O O Si O O Si O O O O O Si Si Si O Si Si O Si O O O O Si O Si O O O O O Si Si O O O Si Si O O O Si O O Si O O O O O O O O O O Hf O Hf Hf Hf O O Hf O O O O O O Hf Hf O Hf Hf O O Hf Hf O O Hf Hf Hf O O O Hf O Hf O Hf Hf O O O O O Hf O O Hf O O O O O O O O O O Hf O O O O O Hf O O Hf O O O Hf Ge O O O Ge O O O O O Ge Ge O In Ge O Ge O In O O O O", "tags": "01111111100001010101110111110010001100111110011111000000000100001001011121112222112112211221212212122121211122121112112211112121121122212122222111111111111111111111111", "positions_angstrom": [[6.223, 4.49, 6.406], [6.142, 4.344, 9.503], [8.446, 2.779, 10.496], [7.714, 1.526, 15.843], [9.989, 9.096, 10.814], [0.915, 5.508, 10.882], [0.852, 4.996, 9.34], [8.408, 8.822, 11.236], [10.17, 5.045, 11.88], [4.187, 0.811, 5.755], [7.568, 8.087, 5.857], [6.368, 3.982, 7.934], [7.666, 4.291, 5.658], [3.702, 1.372, 16.225], [9.73, 7.758, 7.338], [4.686, 2.225, 11.198], [4.166, 2.169, 7.95], [4.852, 9.843, 14.07], [9.373, 4.705, 7.592], [8.829, 2.507, 12.058], [4.258, 9.931, 12.566], [2.782, 7.884, 14.176], [4.89, 8.663, 6.21], [4.131, 8.596, 14.83], [3.723, 8.734, 11.586], [7.578, 7.523, 10.649], [4.903, 8.21, 10.574], [7.341, 10.003, 10.792], [3.679, 10.112, 8.049], [10.27, 10.38, 7.066], [7.428, 0.096, 9.258], [9.988, 9.17, 8.08], [6.169, 7.696, 6.666], [6.127, 0.39, 8.231], [6.148, 7.41, 9.838], [2.526, 3.71, 12.592], [9.416, 6.224, 5.309], [9.2, 7.764, 5.804], [9.868, 3.093, 9.85], [2.251, 4.93, 11.584], [7.205, 6.229, 18.054], [2.376, 9.273, 10.843], [0.985, 8.643, 10.301], [8.571, 9.499, 8.757], [10.389, 3.931, 8.605], [5.705, 5.868, 9.748], [7.882, 1.604, 9.571], [7.503, 4.069, 10.336], [1.009, 7.089, 10.718], [5.759, 2.114, 12.376], [9.216, 4.729, 5.962], [3.746, 9.859, 6.429], [6.428, 7.874, 8.29], [5.076, 3.48, 5.8], [2.205, 9.547, 5.888], [0.645, 10.102, 5.733], [0.906, 2.618, 6.063], [0.977, 9.071, 8.7], [0.717, 1.18, 5.261], [3.486, 4.168, 13.829], [3.995, 2.358, 6.329], [5.842, 6.102, 6.368], [2.51, 2.918, 5.937], [4.596, 0.791, 8.712], [4.537, 0.882, 10.296], [0.59, 2.769, 7.683], [10.373, 3.712, 5.386], [8.42, 9.037, 15.794], [10.183, 8.895, 5.038], [1.143, 3.056, 13.143], [4.529, 0.717, 14.937], [3.228, 2.483, 11.838], [10.167, 4.47, 22.239], [3.522, 4.559, 18.056], [8.447, 4.577, 18.742], [4.835, 5.84, 16.16], [1.418, 0.335, 22.532], [6.667, 8.243, 23.629], [3.163, 2.997, 23.631], [6.667, 9.717, 22.24], [5.099, 0.39, 20.379], [10.289, 2.042, 19.863], [6.666, 1.745, 22.046], [1.193, 0.493, 20.456], [4.984, 8.004, 19.658], [4.915, 1.7, 24.004], [1.416, 1.705, 24.004], [2.354, 6.866, 18.126], [6.608, 1.873, 19.842], [10.166, 2.999, 23.632], [3.168, 9.72, 22.246], [8.544, 0.101, 17.037], [6.663, 2.995, 23.631], [6.91, 0.467, 18.385], [1.416, 6.953, 24.005], [10.17, 8.248, 23.633], [3.166, 4.922, 15.831], [3.167, 1.747, 22.046], [3.158, 9.634, 19.229], [4.916, 0.333, 22.531], [4.914, 5.582, 22.525], [5.122, 9.737, 18.595], [6.67, 6.993, 22.042], [5.025, 5.538, 20.296], [8.412, 1.7, 24.003], [6.336, 6.967, 16.383], [1.836, 5.736, 20.409], [3.039, 1.191, 19.818], [8.417, 6.95, 23.998], [1.416, 5.586, 22.529], [6.724, 6.949, 19.941], [1.412, 4.147, 24.058], [8.336, 2.857, 19.941], [6.434, 9.795, 13.993], [9.91, 1.409, 17.968], [4.915, 4.141, 24.052], [1.48, 4.901, 18.653], [1.822, 2.638, 19.197], [10.172, 1.749, 22.048], [3.167, 8.246, 23.631], [0.986, 8.255, 19.759], [8.191, 5.627, 20.428], [3.22, 7.578, 12.627], [8.803, 0.43, 20.405], [8.415, 4.143, 24.054], [8.652, 8.711, 12.828], [10.169, 9.72, 22.245], [7.932, 8.428, 20.077], [8.873, 3.807, 16.882], [6.666, 4.467, 22.239], [9.698, 9.15, 20.156], [10.302, 4.006, 19.257], [4.918, 6.948, 23.998], [3.165, 6.997, 22.044], [10.177, 6.999, 22.045], [7.09, 7.057, 14.564], [8.415, 5.582, 22.527], [10.376, 6.257, 18.017], [3.163, 4.469, 22.243], [8.416, 0.332, 22.532], [4.918, 9.39, 24.056], [8.415, 9.392, 24.057], [1.419, 9.395, 24.061], [2.928, 7.588, 19.924], [0.665, 7.832, 17.972], [1.436, 4.132, 16.589], [4.059, 2.919, 15.954], [1.459, 8.838, 16.757], [8.019, 3.195, 15.491], [5.004, 3.431, 10.175], [4.101, 0.904, 17.708], [6.441, 3.672, 18.598], [1.663, 9.126, 14.144], [10.197, 0.511, 15.541], [9.999, 3.555, 12.829], [7.712, 8.643, 14.266], [5.794, 8.701, 17.059], [5.227, 2.884, 14.148], [1.133, 10.029, 15.554], [2.124, 1.032, 15.938], [4.829, 4.231, 19.124], [4.612, 2.705, 19.955], [0.254, 2.502, 16.327], [6.723, 4.068, 14.82], [9.537, 3.396, 14.518], [2.364, 6.538, 14.924], [9.734, 9.143, 18.136]]}, "run_times": ["melt and quench of 2 cells with the learned potential PET-MAD, 64 runs (167 atoms): 2,345 to 8,513 s each on 4 vCPUs (AMD EPYC, Intel Xeon).", "r²SCAN relaxation, 126 runs (167 atoms): 116 to 744 s each on 16 vCPUs (AMD EPYC, Intel Xeon).", "HSE06 single point, 4 runs (167 atoms): 436 to 985 s each on 16 vCPUs (AMD EPYC, Intel Xeon).", "r²SCAN relaxation (167 atoms): 988 s on 16 vCPUs (Intel Xeon)."]}